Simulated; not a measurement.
{"formula": "RbZn2(BO3)Br2", "space_group": "R32", "property": "infrared spectrum", "method": {"name": "r²SCAN, from the harmonic vibrations at Γ and the Born charges", "program": "dft", "known_error": "In our tests of r²SCAN on 200 measured infrared and Raman lines of 41 crystals, half of the frequencies were within 1.6% and nine in ten within 7%, soft ones worst, but no intensity was compared with a measurement."}, "notes": ["By symmetry, the optical modes are 3A1, seen in Raman spectra alone; 5A2, seen in infrared spectra alone; and 8E, seen in both Raman and infrared spectra.", "Only a few kinds of bond are examined in naming a mode's motion, so it may also stretch others.", "The lines are at their harmonic, transverse frequencies. Stability away from Γ wasn't calculated. Intensities are areas, averaged over directions and for a mole of the formula as it's written. A relative one has the largest as 100, and is null where symmetry forbids the line. Brackets give the direction of the field that is absorbed. Only the main shares of the kinetic energy are given.", "The remaining notes are on the crystal's structure and ground state.", "The gap in r²SCAN is typically 20 to 30% too narrow, by our tests."], "structure": {"cell": {"a": 4.986, "c": 29.466}, "sites": [["Rb", "3a", 0, 0, 0], ["Zn", "6c", 0, 0, 0.1902], ["B", "3b", 0, 0, 0.5], ["O", "9e", 0.2759, 0, 0.5], ["Br", "6c", 0, 0, 0.2717]], "relaxed_in": "r²SCAN", "starting_structure": "a calculated one from the Open Quantum Materials Database"}, "values": {"infrared_active_lines": 13, "strongest_line_cm-1": 1257, "its_intensity_km_per_mol": 2830, "total_intensity_km_per_mol": 4143, "highest_polar_longitudinal_frequency_cm-1": 1310, "lines": [{"frequency_cm-1": 32, "symmetry": "E (⊥ c)", "relative_intensity": 0, "raman_active": true, "kinetic_energy": "Zn 36%, Br 25%, Rb 19%"}, {"frequency_cm-1": 61, "symmetry": "E (⊥ c)", "relative_intensity": 0, "raman_active": true, "kinetic_energy": "Br 97%"}, {"frequency_cm-1": 79, "symmetry": "A2 (∥ c)", "relative_intensity": 1, "raman_active": false, "kinetic_energy": "Rb 78%"}, {"frequency_cm-1": 91, "symmetry": "E (⊥ c)", "relative_intensity": 2, "raman_active": true, "kinetic_energy": "Rb 61%, Br 39%"}, {"frequency_cm-1": 112, "symmetry": "A1", "relative_intensity": null, "raman_active": true, "kinetic_energy": "Br 66%, Zn 34%"}, {"frequency_cm-1": 164, "symmetry": "E (⊥ c)", "relative_intensity": 2, "raman_active": true, "kinetic_energy": "O 63%, Zn 35%", "motion": "turns BO₃ groups"}, {"frequency_cm-1": 194, "symmetry": "A2 (∥ c)", "relative_intensity": 0, "raman_active": false, "kinetic_energy": "O 64%, Br 19%", "motion": "shifts BO₃ groups"}, {"frequency_cm-1": 199, "symmetry": "A2 (∥ c)", "relative_intensity": 6, "raman_active": false, "kinetic_energy": "Zn 59%, Br 37%"}, {"frequency_cm-1": 218, "symmetry": "E (⊥ c)", "relative_intensity": 0, "raman_active": true, "kinetic_energy": "Zn 72%, O 28%"}, {"frequency_cm-1": 235, "symmetry": "A1", "relative_intensity": null, "raman_active": true, "kinetic_energy": "Zn 65%, Br 34%"}, {"frequency_cm-1": 390, "symmetry": "E (⊥ c)", "relative_intensity": 22, "raman_active": true, "kinetic_energy": "O 63%, Zn 25%", "motion": "shifts BO₃ groups"}, {"frequency_cm-1": 490, "symmetry": "A2 (∥ c)", "relative_intensity": 3, "raman_active": false, "kinetic_energy": "O 83%", "motion": "turns BO₃ groups"}, {"frequency_cm-1": 691, "symmetry": "E (⊥ c)", "relative_intensity": 4, "raman_active": true, "kinetic_energy": "O 91%", "motion": "bends BO₃ groups"}, {"frequency_cm-1": 711, "symmetry": "A2 (∥ c)", "relative_intensity": 5, "raman_active": false, "kinetic_energy": "B 70%, O 29%", "motion": "bends BO₃ groups"}, {"frequency_cm-1": 967, "symmetry": "A1", "relative_intensity": null, "raman_active": true, "kinetic_energy": "O 100%", "motion": "stretches B–O symmetrically"}, {"frequency_cm-1": 1257, "symmetry": "E (⊥ c)", "relative_intensity": 100, "raman_active": true, "kinetic_energy": "B 74%, O 26%", "motion": "stretches B–O antisymmetrically"}]}, "ground_state": {"method": "r²SCAN", "program": "dft", "energy_above_hull_meV_per_atom": 0, "magnetic_order": "none"}, "notes_on_the_results": {"notes": ["The Born charges, as means over directions and each element's atoms, are 1.16 for Rb, 2.04 for Zn, 2.10 for B, −1.79 for O and −0.98 for Br. A line's dipole needn't follow from the mean Born charges, since their principal values run from 0.41 to 2.94 for B, from −2.69 to −0.86 for O and from −1.42 to −0.77 for Br."]}, "run_times": {"this_property": ["r²SCAN DFPT Γ-point phonons, permittivity and Born charges with their ground state (9 atoms, 49 k-points, further k-points of its own for the field's response): 15 s on 16 vCPUs (AMD EPYC)."]}}